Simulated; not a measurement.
{"formula": "BaErAgS3", "space_group": "C2/m", "property": "pair of antisites", "of": {"defect": "two of Ag, Ba and Er on each other's sites", "charge": 0}, "method": {"name": "r²SCAN supercell, relaxed in a fixed cell", "program": "our DFT code", "known_error": "It wasn't checked against measurement; in our tests larger cells changed it by up to 0.52 eV, and may change it by more where the two atoms aren't neighbours or leave their sites."}, "notes": ["Only the neutral defect was calculated, though in a crystal with a gap a charged one may cost less.", "The remaining notes are on the crystal's structure and ground state.", "Er is calculated as trivalent, with its 4f electrons held in the core, so their moment and levels are left out. Its PAW file is pslibrary's, regenerated with an added f projector that was set by agreement with VASP.", "r²SCAN puts Cu's and Ag's filled d levels too high, so such a compound's gap is typically 0.6 to 1.1 eV too narrow, and can close."], "caution": "Some of these results are doubtful; see the notes after them.", "structure": {"cell": {"a": 17.442, "b": 4.03, "c": 8.553, "beta": 102.87}, "sites": [["Ag", "4i", 0.0188, 0, 0.7104], ["Ba", "4i", 0.3642, 0, 0.9296], ["Er", "4i", 0.3363, 0, 0.4198], ["S", "2a", 0, 0, 0], ["S", "2d", 0, 0.5, 0.5], ["S", "4i", 0.1748, 0, 0.3707], ["S", "4i", 0.1763, 0, 0.7997]], "relaxed_in": "r²SCAN", "starting_structure": "a measured one from the Crystallography Open Database"}, "values": {"energy_to_exchange_two_nearby_atoms_eV": null}, "ground_state": {"method": "r²SCAN", "program": "our DFT code", "energy_above_hull_meV_per_atom": 11, "magnetic_order_without_4f_moments": "none"}, "notes_on_the_results": {"notes": ["Its energy isn't settled. Of the 36 atoms over 5.1 Å away, it moves 1 by more than the 0.5 Å that is allowed. The largest such move is Ag's 0.64 Å, so the supercell may be too small for it, or the crystal unstable. In a supercell of 72 atoms that repeats every 12.1 Å, the calculation gave 1.12 eV for the exchange of Ag–Er (4.10 Å). A lone swap's energy in this crystal may be very different, so nothing here counts as a value. A learned potential (PET-OMat) gave DFT its first guess."]}, "run_times": {"this_property": ["The learned potential PET-OMat, relaxations of a supercell with an antisite pair (72 atoms, 7 defect positions): 73 s on 16 vCPUs (AMD EPYC).", "Our DFT code, r²SCAN relaxation in a fixed cell, 8 runs (72 atoms, 4 k-points): from 35 s (6 steps) to 59 s (7 steps) on 16 vCPUs (AMD EPYC), summing to 6.2 min.", "Our DFT code, r²SCAN single point, 16 runs (72 atoms): from 27 s (4 k-points, spin-polarised) to 64 s (12 k-points) on 16 vCPUs (AMD EPYC), summing to 11 min.", "Our DFT code, r²SCAN single point, 2 runs (12 atoms): 11 s (24 k-points) and 33 s (72 k-points) on 4 vCPUs (AMD EPYC).", "Together these used 4.9 vCPU-hours.", "Its runs, timed or not, include those on the perfect crystal."]}}